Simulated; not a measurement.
{"formula": "AuTa2S4", "space_group": "Imm2", "property": "plasma frequency and Fermi velocity", "method": {"name": "r²SCAN", "program": "The DFT code and BoltzTraP2 26.3.1", "known_error": "In our tests on 28 metals, its plasma frequencies missed the measured ones by 13% in the median and were mostly too high, most of all in the magnets Fe and FeSn, at 1.7 and 2.6 times the measured."}, "notes": ["BoltzTraP2 interpolated the bands from 591 irreducible k-points. The sums over the Fermi surface are at 300 K, without spin–orbit coupling. The plasma frequency is Drude's, unscreened. All electrons are taken to have one mean free path λ, which isn't calculated. Correlations that make electrons heavier are left out."], "structure": {"cell": {"a": 3.353, "b": 15.282, "c": 5.821}, "sites": [["Au", "2a", 0, 0, 0], ["Ta", "4d", 0, 0.2497, 0.3318], ["S", "4d", 0, 0.1496, -0.0018], ["S", "4d", 0, 0.3494, -0.001]], "relaxed_in": "r²SCAN", "starting_structure": "a calculated one, made by putting other elements into a structure from the Materials Project or the Crystallography Open Database and relaxing it with the learned potential PET-OMat"}, "values": {"plasma_frequency_eV": 2.44, "rms_fermi_velocity_1e5_m_per_s": 3.28, "resistivity_times_mean_free_path_1e-16_ohm_m2": 27.8, "lowest_plasma_frequency_eV": 1.95, "highest_plasma_frequency_eV": 2.73, "resistivity_times_mean_free_path_along_best_axis_1e-16_ohm_m2": 22.6, "resistivity_times_mean_free_path_along_worst_axis_1e-16_ohm_m2": 39.3}, "ground_state": {"method": "r²SCAN", "program": "dft", "energy_above_hull_meV_per_atom": 21, "magnetic_order": "none"}, "notes_on_the_results": {"notes": ["The plasma frequency is 2.73 eV along c, 2.56 along a and 1.95 along b, with a root mean square of 2.44. On their own k-mesh, these sums have 0.45 states per eV and atom at the Fermi level.", "The resistivity times λ is 22.6 × 10⁻¹⁶ Ω m² along c, 26.2 along a and 39.3 along b, with a harmonic mean of 27.8."]}, "run_times": {"this_property": ["r²SCAN single point with band energies (7 atoms, 320 k-points, bands at 93 k-points): 23 s on 4 vCPUs (AMD EPYC).", "r²SCAN single point with band energies, 4 runs (7 atoms, 320 k-points): from 11 s (bands at 258 k-points) to 18 s (bands at 591 k-points) on 16 vCPUs (AMD EPYC), summing to 57 s.", "BoltzTraP2, band interpolation and Boltzmann transport, 3 runs (7 atoms, 2 bands): from 2 s (93 irreducible k-points) to 4 s (591 irreducible k-points) on 4 vCPUs (AMD EPYC), summing to 9 s.", "Together these used 17 vCPU-minutes."]}}